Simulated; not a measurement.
{"formula": "Zn2SnO4", "space_group": "P4_122", "property": "point defect", "of": {"defect": "interstitial H"}, "method": {"name": "DD-RSH-CAM supercell at one k-point, with the atoms relaxed from where r²SCAN left them after a search in PBEsol, and corrected for its size, with r²SCAN's changes of energy in a larger supercell of 280 atoms", "program": "VASP 6.6.1, with our DFT code for the band gap and the permittivities, and pydefect 0.10.1 for the correction", "known_error": "Hydrogen's levels were 0.13 eV from measured ones on average in eight semiconductors, though in wide gaps it came out deep where a shallow state is also seen; those tests had no larger supercell and no relaxation in the hybrid."}, "notes": ["Only its likeliest places were calculated, so a lower one may have been missed. Only the nearest neighbours are listed, so longer bonds may be left out.", "The remaining notes are on the crystal's structure and ground state.", "The gap of an oxide of Zn, Cd, In or tetravalent Sn in r²SCAN is often half the real one."], "caution": "Some of these results are doubtful; see the notes after them.", "values": {"host_band_gap_eV": 4.81, "stable_charges": [1, 0], "transition_levels": [{"charges": "+1/0", "above_valence_band_eV": 4.78, "below_conduction_band_eV": 0.03, "kind": "shallow donor"}]}, "structure": {"cell": {"a": 6.133, "c": 8.615}, "sites": [["Zn", "4a", 0, 0.2249, 0], ["Zn", "4c", 0.2538, 0.2538, 0.375], ["Sn", "4b", 0.5, 0.234, 0], ["O", "8d", 0.0102, 0.2554, 0.7561], ["O", "8d", 0.2574, 0.4776, 0.9901]], "relaxed_in": "r²SCAN", "starting_structure": "a calculated one from the Alexandria database"}, "ground_state": {"method": "r²SCAN", "program": "our DFT code", "energy_above_hull_meV_per_atom": 8, "magnetic_order": "none"}, "notes_on_the_results": {"notes": ["Charges from +1 to −1 were calculated, in a supercell of 112 atoms whose images lie 12.2 Å apart. There, at one mean-value k-point, away from Γ, VASP relaxed 26 defect structures with PBEsol, and then, with r²SCAN, the best at each charge that the defect held. A relaxation stops, often at its first step in the second functional, once it is predicted to gain under 4 meV more in the first or 8 meV in the second, and that gain is counted. One that runs out of steps may have up to 50 meV left. The size correction (after Kumagai and Oba) uses a static permittivity of 11.0.", "VASP then relaxed the perfect cell and four of the defect's structures in DD-RSH-CAM, on the same lattice. The perfect cell's atoms moved by up to 0.04 Å, which gained 0.47 eV, and the defect's structures were given the same moves beforehand. The valence-band top is the perfect cell's highest level, moved by r²SCAN's step from its k-point to the true top. The gap of 4.81 eV is DD-RSH-CAM's by our DFT code on r²SCAN's structure, plus the 0.08 eV by which relaxing widened it at the cell's k-point. These values leave out spin–orbit coupling, which hardly changes the ground state's gap. DD-RSH-CAM's share of exact exchange falls from 100% at short range to 24% at long range, which is the inverse of the crystal's electronic permittivity, and is half way between at 0.3 Å.", "With r²SCAN, VASP also relaxed the states that are stable or nearly so in a larger supercell, of 280 atoms whose images lie 16.2 Å apart, and corrected them likewise. That changed their energies by +0.01 eV at +1. DD-RSH-CAM wasn't run in that cell, and its energies at those charges are given the same changes.", "As the Fermi level rises through the gap, the defect's charge goes from +1 to 0. (+1/0) is shallow: no deeper state of its electron was found, and a hydrogen-like model with a calculated band mass of 0.25 free-electron masses binds it by roughly 0.028 eV. No negative state was found to be stable in the gap (though the crossing (+1/−1) lies only 0.42 eV inside the conduction band).", "Counting from the valence-band top, the study from r²SCAN's energies, in HSE06's gap of 3.3 eV, has (+1/0) shallow, about 0.028 eV from the conduction-band bottom by a hydrogen-like model.", "At a charge of +1, it has 1 O at 0.97 Å.", "The defect's own relaxation in DD-RSH-CAM gained 0.02 eV at +1, 0.04 eV at 0 and 0.03 eV at −1.", "From H₂ gas at 1000 K and 1 bar, whatever else that would form, H⁺ costs −2.95 eV with the Fermi level at the valence-band top.", "These further numbers aren't settled. Another state at a charge of 0 isn't counted, since some of the charge is in a band. If it is counted, then by DD-RSH-CAM's own states, at +1, 0 and −1, (+1/0) lies 0.07 eV inside the conduction band. The energy of so spread an electron depends on the cell. At its one k-point, the perfect crystal's lowest empty level lies 0.67 eV above the conduction-band bottom, and the electron gains up to 0.40 eV by exchange with itself.", "A shallow level's depth isn't the hybrid's own, since the model takes its mass and permittivity from the study in r²SCAN. In our tests on nine oxides of Zn, Cd or main-group metals, DD-RSH-CAM's gap was always wider than the measured one, by 0.7 eV on average. So this gap may be too wide, and levels may lie nearer one edge or both than is given."]}, "run_times": {"this_property": ["Our DFT code, r²SCAN DFPT permittivity and Born charges with their ground state (28 atoms, 54 k-points, further k-points of its own for the field's response): 70 s on 16 vCPUs (AMD EPYC).", "Our DFT code, RPA@r²SCAN dielectric matrix at one q-point with its ground state (28 atoms, 2 k-points, 1,352 empty bands, 150 eV screening cutoff): 41 s on 16 vCPUs (AMD EPYC).", "Our DFT code, DD-RSH-CAM single point (28 atoms, 32 k-points): 1.7 min on 16 vCPUs (AMD EPYC).", "Our DFT code, DD-RSH-CAM's screened stand-in single point with band energies (28 atoms, 32 k-points, bands at 2 k-points): 2.4 min on 16 vCPUs (AMD EPYC).", "Our DFT code, HSE06 single point with band energies (28 atoms, 32 k-points, bands at 2 k-points): 2.3 min on 16 vCPUs (AMD EPYC).", "Our DFT code, r²SCAN single point with band energies (28 atoms, 64 k-points, bands at 4 k-points): 20 s on 4 vCPUs (AMD EPYC).", "Our DFT code, r²SCAN DFPT Γ-point phonons, permittivity and Born charges with their ground state (28 atoms, 54 k-points, further k-points of its own for the field's response): 2.7 min on 16 vCPUs (AMD EPYC).", "pydefect, finite-size charge corrections, 29 runs: 2 to 4 s each on 4 vCPUs, summing to 83 s.", "Its runs, timed or not, include those on the perfect crystal, and the semilocal search for the defect's structures."]}}